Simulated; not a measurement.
{"formula": "TiPd6Hg", "space_group": "P4/mmm", "property": "Bader charges", "method": {"name": "r²SCAN, with Bader's analysis of the density", "program": "our DFT code", "known_error": "In our tests on over 100 crystals, our DFT code's and VASP's mean charges of an element differed by 0.01 e in the median, and by about 0.3 e at most, in perchlorates, where our DFT code's match a calculation with all the electrons."}, "notes": ["Sites are numbered by element in the order of the structure's list, and are given only where an element's atoms differ by 0.05 e or more.", "A Bader charge is not an oxidation state: in a salt it's usually smaller, and in an alloy it also counts how the atoms share the space.", "Our own script averages the atoms' charges, and gives any maximum of the density on a bond between two like atoms of a non-metal or metalloid to those atoms.", "Electrons between the atoms, as in an electride, count as an atom's unless the density has a maximum there.", "The values leave out spin–orbit coupling."], "structure": {"cell": {"a": 3.931, "c": 8.011}, "sites": [["Ti", "1a", 0, 0, 0], ["Pd", "1c", 0.5, 0.5, 0], ["Pd", "1d", 0.5, 0.5, 0.5], ["Pd", "4i", 0, 0.5, 0.2352], ["Hg", "1b", 0, 0, 0.5]], "relaxed_in": "r²SCAN", "starting_structure": "a calculated one from the Alexandria database"}, "values": {"mean_charges_e": {"Ti": 1.61, "Pd": -0.28, "Hg": 0.09}, "charges_of_unlike_sites_e": {"Pd1": -0.42, "Pd2": -0.08, "Pd3": -0.3}, "mean_basin_volumes_Å3": {"Ti": 9.4, "Pd": 16.1, "Hg": 17.6}}, "ground_state": {"method": "r²SCAN", "program": "our DFT code", "energy_above_hull_meV_per_atom": 0, "magnetic_order": "none"}, "run_times": {"this_property": ["Our DFT code, r²SCAN single point with Bader charges (8 atoms, 810 k-points): 40 s on 4 vCPUs (Intel Xeon)."]}}